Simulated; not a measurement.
{"formula": "Ba2ScSbO6", "space_group": "Fm-3m", "property": "point defect", "of": {"defect": "Zr on Sc's site"}, "method": {"name": "DD-RSH-CAM supercell at one k-point, with the atoms held where r²SCAN left them after a search in PBEsol, and corrected for its size", "program": "VASP 6.6.1, with our DFT code for the band gap and the permittivities, and pydefect 0.10.1 for the correction", "known_error": "Seventeen donors' levels were 0.19 eV from measured ones on average, but the six deeper than 0.1 eV were 0.4 off and the worst 1.7."}, "notes": ["Charges from +1 to −1 were calculated, in a supercell of 60 atoms whose images lie 10.1 Å apart. There, at one mean-value k-point, away from Γ, VASP relaxed ten defect structures with PBEsol, and then, with r²SCAN, the best at each charge that the defect held. A relaxation stops, often at its first step in the second functional, once it is predicted to gain under 4 meV more in the first or 8 meV in the second, and that gain is counted. One that runs out of steps may have up to 50 meV left. The size correction (after Kumagai and Oba) uses a static permittivity of 20.", "Where Zr has a partly filled d or f shell, its levels are less sure, since its structures and spins come from semilocal functionals, and a hybrid too can misplace such a shell.", "Only the nearest neighbours are listed, so longer bonds may be left out.", "In our tests on nine oxides of Zn, Cd or main-group metals, DD-RSH-CAM's gap was always wider than the measured one, by 0.7 eV on average. So this gap may be too wide, and levels may lie nearer one edge or both than is given.", "The remaining notes are on the crystal's structure and ground state.", "The gap in r²SCAN is typically 20 to 30% too narrow, by our tests."], "caution": "Some of these results are doubtful; see the notes after them.", "structure": {"cell": {"a": 8.221}, "sites": [["Ba", "8c", 0.25, 0.25, 0.25], ["Sc", "4a", 0, 0, 0], ["Sb", "4b", 0.5, 0.5, 0.5], ["O", "24e", 0.257, 0, 0]], "relaxed_in": "r²SCAN", "starting_structure": "a calculated one from the Materials Cloud three-dimensional crystals database, as copied in the data set Massive Atomic Diversity"}, "values": {"host_band_gap_eV": 6.84, "stable_charges": null, "transition_levels": [{"charges": "+1/-1", "above_valence_band_eV": null, "below_conduction_band_eV": null}]}, "ground_state": {"method": "r²SCAN", "program": "our DFT code", "energy_above_hull_meV_per_atom": 0, "magnetic_order": "none"}, "notes_on_the_results": {"notes": ["VASP then ran DD-RSH-CAM on four of the defect's structures and on the perfect cell, with the atoms held. Those are the states that were stable in r²SCAN or might become so, with any other spin that lay lowest in PBEsol but that neither of the two could hold, and the hybrid hasn't tested any other charge. The valence-band top is the perfect cell's highest level, moved by r²SCAN's step from its k-point to the true top, and the gap of 6.8 eV is DD-RSH-CAM's by our DFT code. These values leave out spin–orbit coupling, which hardly changes the ground state's gap. DD-RSH-CAM's share of exact exchange falls from 100% at short range to 24% at long range, which is the inverse of the crystal's electronic permittivity, and is half way between at 0.3 Å.", "The study in r²SCAN has these doubts. At a charge of −1, but for the move of the conduction-band bottom to HSE06's, electrons are bound hardly more deeply than in the perfect crystal, if at all, and may lie on the host. So that charge isn't counted. The charge 0 misses being stable by 0.12 eV. But its electron is taken to move with the conduction-band bottom from r²SCAN to HSE06, which adds 0.46 eV, while those at −1 aren't, in much the same structure. So it may be stable, and its energy and levels aren't settled. Whether a charge more negative than 0 is stable isn't known, since that turns on an energy that this method can't give. The hybrid ran only on its structures, so a level beside a charge of −1 isn't settled here either.", "As the Fermi level rises through the gap, the defect's charge seems to go from +1 to −1. (+1/−1) isn't settled, and came out 5.40 eV above the valence-band top and 1.45 eV below the conduction-band bottom. It takes more than one electron at once (negative U), and there the charge 0 lies 0.48 eV higher.", "Counting from the valence-band top, the study from r²SCAN's energies, in HSE06's gap of 5.3 eV, has (+1/−1) at 4.42 eV. That puts (+1/−1) 0.93 eV below HSE06's conduction-band bottom. Not all of that study's levels are settled.", "At a charge of +1, it has 6 O at 2.10 Å, where Sc had 6 O at 2.11 Å. At a charge of −1, it has 6 O at 1.93 to 2.10 Å, where Sc had 6 O at 2.11 Å.", "At a charge of −1, DD-RSH-CAM leaves a force of 0.9 eV/Å, net of any in the perfect cell, on an atom, so that state might gain up to some tenths of an eV by relaxing."]}, "run_times": {"this_property": ["Our DFT code, r²SCAN DFPT permittivity and Born charges with their ground state (10 atoms, 4×4×4 k-mesh, further k-points of its own for the field's response): 12 s on 4 vCPUs (Intel Xeon 6975P-C).", "Our DFT code, RPA@r²SCAN dielectric matrix at one q-point with its ground state (10 atoms, 4 k-points, 1,247 empty bands, 150 eV screening cutoff): 14 s on 16 vCPUs (Intel Xeon).", "Our DFT code, DD-RSH-CAM single point (10 atoms, 4×4×4 k-mesh): 24 s on 16 vCPUs (Intel Xeon).", "Our DFT code, HSE06 single point (10 atoms, 4×4×4 k-mesh): 12 s on 16 vCPUs (Intel Xeon).", "Our DFT code, r²SCAN single point with band energies (10 atoms, 5×5×5 k-mesh, bands at 4 k-points): 8 s on 4 vCPUs (Intel Xeon).", "Our DFT code, r²SCAN DFPT Γ-point phonons, permittivity and Born charges with their ground state (10 atoms, 4×4×4 k-mesh, further k-points of its own for the field's response): 37 s on 4 vCPUs (AMD EPYC).", "pydefect, finite-size charge corrections, 15 runs: 2 to 3 s each on 4 vCPUs, summing to 34 s.", "Its runs, timed or not, include those on the perfect crystal, and the semilocal search for the defect's structures."]}}